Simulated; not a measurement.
{"material": "YIn₃ on GaN(000-1)", "family": "contacts to nitride semiconductors", "design": {"semiconductor": "GaN", "face": "(000-1)", "contact": "YIn3"}, "name": "YIn₃ on GaN(000-1)", "semiconductor": "GaN", "semiconductor_face": "(000-1)", "contact": "YIn3", "contact_structure": "relaxed from COD 1539399", "contact_space_group": "Pm-3m", "spin": "none, so any magnetic order is left out", "terminating_element": null, "segregated_element": null, "method": "Periodic cells of alternating semiconductor and contact, each with two interfaces and its own orientation of the contact, which takes the strain. The learned potential PET-MAD chose each cell's endings and arrangement. Our DFT code then relaxed all but the semiconductor's middle in r²SCAN (PAW, 480 eV). A barrier joins r²SCAN's Fermi level to the bulk's HSE06 band edges through the electrostatic potential in that middle, with spin–orbit coupling in the valence edge. It is the named face's, and the interface energy is the mean of that face's and the opposite one's. The interface energy is against the bulk semiconductor and the strained contact, whose strain energy is the learned potential's, at the chemical potentials given, which are in the middle of any range that is left free, and against the pure element for any added atoms. That with no reservoir has each cell at the potentials that favour it least, of those that the two crystals allow. A relaxation has settled once its forces are under 0.12 eV/Å and the next step promises under 0.03 eV, or once they are under 0.35 eV/Å and two steps have gained under 0.03 eV.", "check_against_measurements": {"summary": "This method failed its comparison with measurements on such contacts. Against published electron barriers of 13 contacts on GaN and AlN, it was 1.16 eV off (root mean square), though studies of n-type and p-type layers differ by more than that among themselves. Within one study, the difference between two contacts was 1.00 eV off, which is worse than the 0.42 eV of predicting none. AlGaN₂, BN, most compounds and interface energies are unchecked. That comparison came before the search was made to favour stoichiometric faces, and a rerun of most of its cases was still worse than predicting none. The calculated gaps of GaN and AlN are 3.15 and 5.61 eV, against a measured 3.43 (Liu et al., MRS Proceedings) and 6.02 (Physical Review B 82, 075208, 2010). So these values are this method's, and aren't known to be a real contact's.", "properties": {}}, "notes": ["with one cell, the barrier is that of the arrangement found, and another search could give a different one", "on this polar face the barrier is rough, as the potential's slope in the semiconductor's middle is followed in a straight line to the face", "every interface is clean and at 0 K; the search lets the outer 3 to 4 Å of each crystal mix, which for a reactive metal can take up most or all of the contact, as that may be only 11 Å thick", "the search is short and can miss the lowest arrangement, and the barriers have no image lowering or band bending", "the k-mesh is shifted to leave out the zone's centre, so states at a band's very edge aren't sampled; a negative barrier means that the Fermi level lies in the band, and its size is rough", "VASP supplied the band edges' small steps from the k-mesh to the true extrema, and the spin–orbit shift", "in choosing the cells, any more or less N than a stoichiometric face has was priced at whichever end of the semiconductor's range of chemical potentials favours it least", "the search could add or remove outer atoms, so the element that meets the contact needn't be the one that usually ends this face"], "electron_barrier_eV": 0.44, "hole_barrier_eV": 2.71, "hse06_band_gap_eV": 3.15, "interface_energy_J_per_m2": 0.36, "interface_energy_with_no_reservoir_J_per_m2": 1.39, "values_are": "means over the cells", "cells_without_a_result": 0, "barrier_standard_error_eV": 0.27, "barrier_standard_error_is": "from the 0.27 eV by which such a contact's cells usually scatter", "chemical_potentials_against_the_elements_eV": {"Ga": -0.65, "N": -0.65, "Y": -1.08, "In": -0.36}, "cells": [{"contact_face": "(111)", "contact_strains_percent": [-2.3, -2.3], "area_angstrom2": 35.2, "formula": "Ga35In15N37Y8", "electron_barrier_eV": 0.44, "hole_barrier_eV": 2.71, "interface_energy_J_per_m2": 0.36, "rough_electron_barrier_at_the_opposite_face_eV": 1.24, "k_mesh": [6, 6, 1], "largest_force_eV_per_angstrom": 0.034, "relaxation_settled": true, "thickest_mixed_layer_angstrom": 1.0, "contact_atoms": 23, "contact_atoms_over_3.6_angstrom_from_the_semiconductors": 14, "structure_from_the_learned_potential": {"lattice_angstrom": [[6.377, 0.0, 0.0], [3.188, 5.523, 0.0], [-0.505, -1.929, 39.778]], "species": ["In", "In", "Y", "In", "In", "In", "Y", "Y", "N", "Ga", "Ga", "N", "Ga", "N", "N", "Ga", "Ga", "N", "Ga", "N", "N", "N", "Ga", "Ga", "Ga", "Ga", "Ga", "N", "N", "N", "N", "Ga", "Ga", "Ga", "Ga", "N", "N", "N", "N", "Ga", "Ga", "Ga", "Ga", "N", "N", "N", "N", "Ga", "Ga", "Ga", "Ga", "N", "N", "N", "N", "Ga", "Ga", "Ga", "Ga", "N", "N", "N", "N", "Ga", "Ga", "Ga", "Ga", "N", "N", "N", "N", "Ga", "Ga", "Ga", "Ga", "N", "N", "N", "N", "Y", "Y", "In", "N", "Y", "In", "In", "In", "In", "In", "Y", "In", "In", "In", "Y", "In"], "cartesian_positions_angstrom": [[8.464, 4.237, -15.941], [3.744, 1.486, -16.051], [5.312, 4.257, -16.129], [6.943, 1.552, -15.912], [3.731, 3.444, -13.436], [2.057, 0.428, -13.385], [5.173, 0.676, -13.378], [7.926, 2.778, -11.162], [4.81, 0.904, -10.16], [3.151, 0.018, -10.722], [0.083, -0.046, -10.679], [6.283, 3.73, -10.071], [4.743, 2.782, -10.737], [3.208, 3.686, -10.006], [1.602, 0.898, -9.996], [6.369, 3.682, -8.112], [3.185, 3.672, -8.076], [4.786, 2.747, -7.471], [1.599, 0.925, -8.07], [7.958, 2.766, -7.46], [3.2, -0.002, -7.47], [-0.001, -0.003, -7.462], [4.792, 0.913, -8.101], [-0.0, -0.0, -5.5], [1.591, 2.764, -5.502], [3.194, -0.001, -5.505], [4.785, 2.756, -5.504], [4.783, 0.918, -4.873], [6.373, 3.682, -4.874], [1.596, 0.92, -4.879], [3.191, 3.679, -4.878], [4.783, 0.92, -2.917], [6.377, 3.682, -2.917], [1.594, 0.92, -2.917], [3.188, 3.682, -2.917], [0.0, 0.0, -2.277], [1.594, 2.761, -2.277], [3.188, 0.0, -2.277], [4.783, 2.761, -2.277], [0.0, 0.0, -0.32], [1.594, 2.761, -0.32], [3.188, 0.0, -0.32], [4.783, 2.761, -0.32], [4.783, 0.92, 0.32], [6.377, 3.682, 0.32], [1.594, 0.92, 0.32], [3.188, 3.682, 0.32], [4.783, 0.92, 2.277], [6.377, 3.682, 2.277], [1.594, 0.92, 2.277], [3.188, 3.682, 2.277], [0.0, 0.0, 2.917], [1.594, 2.761, 2.917], [3.188, 0.0, 2.917], [4.783, 2.761, 2.917], [0.001, 0.003, 4.858], [1.597, 2.765, 4.859], [3.19, 0.002, 4.861], [4.781, 2.764, 4.861], [4.784, 0.922, 5.515], [6.377, 3.682, 5.509], [1.594, 0.923, 5.509], [3.188, 3.687, 5.518], [1.587, 0.93, 7.444], [6.375, 3.67, 7.443], [4.795, 0.927, 7.453], [3.186, 3.696, 7.459], [6.375, 5.522, 8.081], [4.778, 2.764, 8.104], [1.592, 2.762, 8.11], [6.384, 0.016, 8.132], [6.37, 5.479, 9.976], [1.626, 2.776, 10.043], [4.735, 2.775, 10.035], [3.204, 5.519, 10.084], [3.184, 3.697, 10.682], [6.367, 3.673, 10.772], [4.779, 0.916, 10.795], [1.629, 0.941, 10.861], [6.3, 2.068, 12.424], [3.308, 0.559, 12.718], [2.927, 3.857, 12.946], [4.386, 2.284, 13.443], [4.63, 2.408, 15.623], [1.448, 2.397, 15.423], [3.12, 5.259, 15.528], [6.316, 5.1, 15.773], [4.81, 4.178, 18.376], [3.216, 1.398, 18.37], [8.03, 4.143, 18.326], [6.442, 1.393, 18.305], [4.792, 0.514, 20.989], [6.36, 3.244, 20.981], [1.611, 0.494, 21.086], [3.118, 3.304, 21.135]]}, "structure_relaxed_in_r2scan": {"lattice_angstrom": [[6.377, 0.0, 0.0], [3.188, 5.523, 0.0], [-0.488, -1.993, 39.756]], "species": ["In", "In", "Y", "In", "In", "In", "Y", "Y", "N", "Ga", "Ga", "N", "Ga", "N", "N", "Ga", "Ga", "N", "Ga", "N", "N", "N", "Ga", "Ga", "Ga", "Ga", "Ga", "N", "N", "N", "N", "Ga", "Ga", "Ga", "Ga", "N", "N", "N", "N", "Ga", "Ga", "Ga", "Ga", "N", "N", "N", "N", "Ga", "Ga", "Ga", "Ga", "N", "N", "N", "N", "Ga", "Ga", "Ga", "Ga", "N", "N", "N", "N", "Ga", "Ga", "Ga", "Ga", "N", "N", "N", "N", "Ga", "Ga", "Ga", "Ga", "N", "N", "N", "N", "Y", "Y", "In", "N", "Y", "In", "In", "In", "In", "In", "Y", "In", "In", "In", "Y", "In"], "cartesian_positions_angstrom": [[8.395, 4.332, -15.903], [3.613, 1.605, -15.892], [5.232, 4.37, -16.116], [6.794, 1.64, -15.886], [3.694, 3.514, -13.387], [1.954, 0.552, -13.366], [5.089, 0.708, -13.3], [7.92, 2.783, -11.144], [4.816, 0.897, -10.122], [3.162, 0.017, -10.776], [0.092, -0.051, -10.662], [6.28, 3.732, -10.065], [4.746, 2.765, -10.762], [3.226, 3.677, -9.996], [1.621, 0.887, -9.991], [6.362, 3.686, -8.124], [3.191, 3.669, -8.083], [4.789, 2.744, -7.459], [1.607, 0.921, -8.08], [7.958, 2.767, -7.456], [3.206, -0.002, -7.459], [0.005, -0.004, -7.454], [4.796, 0.91, -8.11], [0.005, -0.0, -5.506], [1.594, 2.764, -5.51], [3.2, -0.001, -5.508], [4.79, 2.756, -5.508], [4.79, 0.919, -4.862], [6.379, 3.683, -4.865], [1.602, 0.92, -4.87], [3.194, 3.679, -4.869], [4.783, 0.92, -2.917], [6.377, 3.682, -2.917], [1.594, 0.92, -2.917], [3.188, 3.682, -2.917], [0.0, 0.0, -2.277], [1.594, 2.761, -2.277], [3.188, 0.0, -2.277], [4.783, 2.761, -2.277], [0.0, 0.0, -0.32], [1.594, 2.761, -0.32], [3.188, 0.0, -0.32], [4.783, 2.761, -0.32], [4.783, 0.92, 0.32], [6.377, 3.682, 0.32], [1.594, 0.92, 0.32], [3.188, 3.682, 0.32], [4.783, 0.92, 2.277], [6.377, 3.682, 2.277], [1.594, 0.92, 2.277], [3.188, 3.682, 2.277], [0.0, 0.0, 2.917], [1.594, 2.761, 2.917], [3.188, 0.0, 2.917], [4.783, 2.761, 2.917], [0.002, -0.0, 4.865], [1.598, 2.762, 4.866], [3.192, -0.001, 4.867], [4.783, 2.76, 4.868], [4.786, 0.919, 5.513], [6.379, 3.679, 5.508], [1.597, 0.92, 5.507], [3.19, 3.684, 5.514], [1.588, 0.92, 7.453], [6.374, 3.664, 7.454], [4.791, 0.919, 7.464], [3.187, 3.687, 7.466], [6.374, 5.514, 8.083], [4.778, 2.756, 8.097], [1.593, 2.754, 8.099], [6.384, 0.007, 8.118], [6.372, 5.475, 9.999], [1.624, 2.773, 10.052], [4.736, 2.772, 10.051], [3.202, 5.512, 10.089], [3.183, 3.694, 10.683], [6.366, 3.661, 10.755], [4.78, 0.914, 10.762], [1.626, 0.933, 10.834], [6.328, 2.041, 12.446], [3.304, 0.584, 12.755], [2.908, 3.869, 12.969], [4.418, 2.27, 13.436], [4.636, 2.454, 15.618], [1.452, 2.424, 15.351], [3.16, 5.322, 15.513], [6.32, 5.135, 15.763], [4.801, 4.24, 18.341], [3.19, 1.46, 18.397], [8.018, 4.206, 18.291], [6.413, 1.452, 18.376], [4.788, 0.52, 21.008], [6.379, 3.301, 21.021], [1.61, 0.52, 21.147], [3.164, 3.311, 21.064]]}}], "notes_on_the_results": {"notes": ["in cell 1 one or more of the contact's atoms have at least four N neighbours, as in their nitride, which the mixed layer's thickness can miss; the barrier is that of this reacted interface", "the search could add or remove atoms at the chemical potentials given, as if from a reservoir, and the interface energy includes what that gained; had the two crystals been their only source, with pure elements left over, the same cells would give 1.39 J/m², or less if those elements reacted in turn"]}, "run_times": ["structure search with the learned potential PET-MAD (95 atoms): 548 s on 16 vCPUs (AMD EPYC).", "r²SCAN relaxation in our DFT code (95 atoms): 75 s on 16 vCPUs (AMD EPYC).", "r²SCAN single point in our DFT code (95 atoms): 296 s on 16 vCPUs (AMD EPYC)."]}